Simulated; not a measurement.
{"formula": "Rb2Y2PaSe6", "space_group": "C2/m", "property": "magnetic ordering temperature, exchange couplings and magnons", "method": {"name": "r²SCAN+rVV10 fit to collinear orders' energies, with a classical Monte Carlo", "program": "The DFT code and UppASD 6.0.2", "known_error": "Our tests had too few crystals with such spins to give its error."}, "notes": ["These values belong to the calculated collinear order, which may well not be the real one, and another order would have others.", "The couplings are from the energies of collinear orders, with the relaxed crystal held. 10 runs were made, in cells of up to 22 atoms. The k-meshes have 24 to 32 points.", "The Curie–Weiss temperature is much rougher than an ordering temperature, and can have the wrong sign where couplings compete.", "With the same couplings, quantum spins S would have mean-field and Curie–Weiss temperatures (S + 1)/S times as large as these classical ones.", "The remaining notes are on the crystal's structure and ground state.", "Few compounds of Pa have been made, so a missing competing phase is likelier than usual.", "A partly filled 5f shell has several states in r²SCAN, and a calculation can end in one that is up to 0.1 eV per atom above the lowest, with another gap and another ranking of the magnetic orders.", "r²SCAN puts the filled 5f levels of protactinium too high and the empty ones too low, so the real gap may be much wider than r²SCAN's.", "With spin–orbit coupling a gap in r²SCAN+rVV10 is usually too narrow, so it needn't be nearer the real one than the gap without.", "r²SCAN+rVV10 can choose the wrong magnetic order, or give one to a crystal that really has none."], "caution": "Some of these results are doubtful; see the notes after them.", "structure": {"cell": {"a": 7.218, "b": 12.504, "c": 8.401, "beta": 106.77}, "sites": [["Rb", "4g", 0, 0.1675, 0], ["Y", "4h", 0, 0.3335, 0.5], ["Pa", "2c", 0, 0, 0.5], ["Se", "4i", 0.2673, 0, 0.305], ["Se", "8j", 0.2317, 0.1662, 0.6952]], "relaxed_in": "r²SCAN+rVV10", "starting_structure": "a calculated one from the Alexandria database"}, "values": {"curie_temperature_K": null}, "ground_state": {"method": "r²SCAN+rVV10", "program": "dft", "energy_above_hull_meV_per_atom": 3, "magnetic_order": "ferromagnetic", "kind_of_order_is_decided_in_this_method": false}, "notes_on_the_results": {"notes": ["Because of the f moments of Pa, none of the figures below is given as a value.", "They are fitted to E = −Σ J e·e over pairs of unit vectors, so a positive J favours parallel spins. There are 4 couplings, out to 9.4 Å, which take in those of longer bonds. Of the couplings, 1 is too small to tell from none, and taken as none. The fit misses the energies by 0.00 meV per spin, where those energies span 1.9 meV per spin. The spins are Pa 1.0 μB, by the orders' net moments. Spin–orbit coupling is left out, and the functional describes the f moments of Pa badly, so what follows may be far from the truth.", "The chief couplings in meV, each with the first atom's number of such neighbours: Pa–Pa +0.48 (4 at 7.22 Å), +0.42 (2 at 7.22 Å), +0.01 (2 at 8.40 Å).", "All of one atom's couplings add up to: Pa +2.78 meV.", "In the model this order is stable against every small turn, so no spiral, canting or other order lies lower.", "In a classical Monte Carlo (UppASD) it orders at 6.1 K, against 11 K in mean field. In one direction its order has next to no stiffness, since its layers or chains are hardly coupled or since couplings cancel, and a lone layer or chain of such spins never quite orders. So the Monte Carlo's figure is only an estimate: the temperature at which the order spreads across the finite sample that was simulated, or across one of its layers. Whether and where the real crystal orders would depend on its anisotropy and on quantum fluctuations, which are left out. The Curie–Weiss temperature is +11 K for these classical spins.", "Magnons, by UppASD's linear spin-wave theory without anisotropy: their band is 8.4 meV wide, and the stiffness D of ħω = Dq² is 20 meV Å², the geometric mean of three principal values that run from 1.5 to 75. That is an exchange stiffness A of 0.02 pJ/m.", "The remaining notes are on the crystal's structure and ground state.", "The ground state's moments on protactinium are the spins alone, without the orbital moments that spin–orbit coupling brings. The real moments on protactinium, and their order, may be quite different, or they may vanish.", "The magnetic order is undecided, since the lowest states are too close to rank with confidence. The spins lie 7.2 Å or more apart and hardly couple, so they would be paramagnetic at all but the lowest temperatures."]}, "run_times": {"this_property": ["r²SCAN+rVV10 single point, 10 runs (22 atoms, spin-polarised): from 13 s (24 k-points) to 48 s (30 k-points) on 16 vCPUs, summing to 3.7 min.", "UppASD, classical Heisenberg Monte Carlo temperature scan with the model's ground state and spin waves (1 spin and 4 couplings per cell, supercells of some thousands of spins): 22 s on 16 vCPUs (AMD EPYC).", "Together these used 65 vCPU-minutes."]}}